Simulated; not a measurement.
{"material": "amorphous SiO₂/largely crystalline HfO₂ with an oxide layer of 75% Lu and 25% Ba", "family": "dipole layers between amorphous silica and largely crystalline hafnia", "design": {"dopant": "Lu", "codopant": "Ba", "share": 25}, "added_cations_1e14_per_cm2": {"Ba": 1.81, "Lu": 5.44}, "method": "Learned potentials made this structure. NEP89 quenched the two films, and PET-MAD relaxed them, and then, with every mass set to 25 u, melted the middle of the stack at 5000 K, held it at 3200 K for 4.5 ps, cooled it to 1400 K in 9 ps and then to 100 K, and relaxed it. r²SCAN at 500 eV (PAW, Γ point, dipole correction) then relaxed it for up to 12 steps, towards 0.12 eV/Å. Atoms tagged 0 stayed where the potentials put them, and those tagged 2 moved as one body. The undoped stacks' and crystalline oxides' values were calculated beforehand in the DFT code, with the same PAW files. A threshold shift is the vacuum step of a blank, which is the same stack with a layer of HfO₂, less this stack's.", "check_against_measurements": "This method missed its check: for six elements, differences between mean shifts were 0.32 V off, where 0.25 was allowed and predicting no change gives 0.44. That supports a large change's direction, and not its size. The other quantities are unchecked. No measured shift was compared for Ba. No measured shift was compared for Lu.", "limits": "There is no silicon channel, gate metal or fixed charge, and the layer was put at the interface by hand. The potentials have no explicit long-range electrostatics. PET-MAD's energies favour large dipoles more than r²SCAN's do, so it probably exaggerates differences between layers. The slab's free faces can set its gap. The melt's height is fixed by an assumed volume for each oxide, which the added thickness mostly repeats.", "note": "This is one small glass. Its step scatters from glass to glass by 0.6 to 1.2 V, depending on the layer, so only the mean of many is a prediction. A state's shares are as the DFT code divides it among the atoms, and another division would give other shares.", "zero_of_the_shifts": "The blank only adds HfO₂ to HfO₂, which should shift nothing, yet its vacuum step lies 0.26 ± 0.05 V from that of the stack with no layer, for an unknown cause. So the zero of these shifts is unsure by about that much, and those from the blank were mostly more negative than the measured ones.", "threshold_shift_of_all_cells_V": {"mean": -0.548, "standard_error": 0.073, "cells": 128, "mean_from_the_stack_with_no_layer": -0.284}, "r2SCAN": {"vacuum_step_hafnia_less_silica_eV": -0.654, "slab_gap_eV": 3.871, "highest_filled_state_shares": {"O": 0.87, "Si": 0.0, "Hf": 0.03, "Lu": 0.1, "Ba": 0.0}, "lowest_empty_state_shares": {"O": 0.41, "Si": 0.0, "Hf": 0.57, "Lu": 0.0, "Ba": 0.02}, "threshold_shift_V": -0.728, "largest_force_left_eV_per_angstrom": 0.079, "dopants": {"Ba": {"effective_coordination_number": 4.98, "oxygen_bond_angstrom": 2.731, "share_of_its_oxygens_on_Si": 0.5, "share_of_its_oxygens_on_Hf": 0.5}, "Lu": {"effective_coordination_number": 5.58, "oxygen_bond_angstrom": 2.226, "share_of_its_oxygens_on_Si": 0.57, "share_of_its_oxygens_on_Hf": 0.48}}, "Si_O_Si_bridges": 40, "oxygens_on_one_Si": 16, "O_O_bonds": 0}, "structure_from_the_learned_potentials": {"cell_angstrom": [10.5, 10.5, 29.0], "elements": "O O O O O O O O Si O Si O O O Si O Si O O Si O Si O O Si Si Si O O O Si O O O Si O Si O O O Si O O O O O O O O Si Si Si Si O Si O O O O Si O O Si O Si O Si O O O Si Si Hf O O Hf Hf O O O O Hf O O O O O Hf O Hf O O O O Hf O O Hf O Hf O Hf O O O O O O Hf O O O O Hf Hf Hf O Hf O O Hf O O O Hf O Hf O O O Hf Hf O O Hf O Hf O O O Hf O Hf O Lu Ba O O Ba O O O Lu O Lu O O Lu Lu Lu O O O", "tags": "0010101011011011001010000001111001010101011010001010001011110011101010112121222212122121111211212112121222112222121121221121221221221121111212111111111111111111111", "positions_angstrom": [[5.346, 7.885, 5.393], [6.791, 5.822, 5.794], [6.18, 0.604, 10.01], [0.037, 2.566, 6.609], [8.733, 5.246, 12.1], [3.437, 4.273, 8.028], [9.796, 3.503, 14.487], [1.665, 0.792, 5.641], [2.951, 8.203, 13.224], [7.682, 9.696, 12.546], [1.586, 2.216, 6.403], [9.536, 2.736, 11.553], [2.383, 8.048, 11.674], [2.336, 8.826, 7.14], [7.233, 10.186, 9.23], [1.957, 3.369, 10.041], [7.77, 0.373, 6.242], [4.191, 5.452, 5.77], [0.831, 4.634, 11.949], [1.474, 7.513, 7.616], [10.241, 10.023, 12.109], [8.383, 5.905, 6.063], [7.542, 0.557, 7.838], [5.347, 9.317, 7.59], [9.937, 8.491, 5.853], [5.214, 8.133, 8.704], [2.143, 9.734, 5.779], [3.385, 3.961, 12.421], [3.919, 7.019, 13.666], [3.99, 8.354, 9.707], [8.897, 9.364, 11.499], [5.153, 6.782, 7.789], [8.458, 3.424, 7.929], [4.046, 2.025, 9.59], [2.932, 2.97, 8.843], [6.508, 6.724, 11.939], [5.375, 6.476, 6.192], [3.639, 9.692, 13.277], [8.534, 5.994, 7.689], [3.584, 5.889, 10.474], [9.028, 3.075, 6.431], [6.004, 0.059, 14.236], [9.827, 4.711, 9.752], [8.937, 9.77, 5.943], [6.655, 8.604, 9.372], [9.098, 7.178, 5.317], [3.725, 9.862, 5.338], [1.899, 6.135, 6.836], [8.635, 10.08, 10.042], [8.52, 4.809, 8.799], [7.92, 6.404, 11.239], [2.922, 4.879, 6.597], [5.168, 9.394, 5.961], [10.449, 7.977, 7.308], [4.597, 0.494, 13.498], [0.84, 8.941, 5.074], [7.448, 5.528, 9.875], [8.863, 7.734, 11.196], [3.946, 5.003, 19.104], [2.003, 3.52, 11.71], [6.382, 10.398, 5.528], [2.355, 1.893, 7.79], [2.887, 7.271, 10.31], [6.021, 3.18, 10.847], [7.616, 0.184, 13.868], [8.192, 1.866, 5.734], [5.31, 1.796, 10.633], [2.261, 3.598, 5.806], [1.663, 7.369, 9.221], [8.988, 4.465, 5.579], [0.476, 4.066, 15.436], [9.852, 4.263, 11.346], [3.826, 2.397, 23.5], [8.978, 1.611, 18.648], [2.537, 4.15, 23.87], [0.36, 9.431, 15.246], [1.161, 4.149, 22.401], [0.038, 9.4, 22.104], [7.818, 5.892, 21.91], [7.813, 9.394, 21.909], [1.232, 0.482, 14.514], [3.823, 9.397, 23.501], [6.838, 7.598, 20.277], [5.292, 5.898, 22.103], [4.977, 7.647, 23.922], [6.682, 5.813, 17.955], [2.565, 9.398, 21.918], [2.263, 6.747, 15.996], [1.236, 7.53, 20.157], [5.429, 1.585, 16.438], [5.981, 3.521, 15.76], [7.783, 7.646, 23.862], [3.988, 5.657, 16.1], [1.728, 8.113, 14.301], [1.16, 7.65, 22.402], [6.705, 0.611, 20.237], [2.532, 0.648, 23.872], [8.752, 0.006, 17.16], [7.757, 5.889, 15.206], [3.828, 5.897, 23.498], [4.005, 0.496, 17.232], [6.412, 4.149, 22.396], [8.858, 10.148, 14.835], [10.223, 7.65, 23.926], [4.979, 4.148, 23.923], [2.535, 7.65, 23.874], [8.874, 4.026, 19.602], [1.153, 4.196, 20.167], [9.071, 9.397, 23.493], [2.568, 5.901, 21.917], [0.041, 2.4, 22.104], [5.287, 9.4, 22.106], [6.467, 4.203, 20.328], [9.073, 2.399, 23.494], [7.682, 7.236, 16.709], [5.056, 4.518, 17.529], [4.974, 0.649, 23.925], [0.032, 3.031, 18.741], [7.781, 0.65, 23.858], [10.222, 0.648, 23.922], [0.208, 7.952, 18.39], [1.62, 2.042, 12.223], [7.784, 4.151, 23.871], [9.446, 8.382, 16.599], [6.404, 0.649, 22.393], [7.815, 2.406, 21.91], [7.702, 9.337, 19.803], [0.044, 5.9, 22.109], [10.226, 4.147, 23.924], [0.008, 3.808, 16.982], [1.158, 0.649, 22.4], [9.073, 5.896, 23.496], [7.295, 9.2, 17.9], [9.123, 6.746, 18.643], [6.407, 7.649, 22.392], [9.601, 9.478, 19.181], [2.257, 5.757, 19.735], [7.353, 1.131, 16.434], [1.601, 6.247, 17.892], [2.566, 2.395, 21.918], [7.732, 5.753, 19.733], [5.289, 2.4, 22.105], [7.439, 2.5, 19.676], [5.959, 2.651, 18.297], [7.605, 3.863, 14.372], [1.848, 0.117, 10.676], [6.334, 8.061, 15.667], [1.519, 8.492, 16.794], [3.802, 1.684, 19.598], [1.828, 3.23, 15.126], [7.933, 1.737, 13.596], [5.737, 4.69, 13.534], [6.027, 6.797, 14.069], [4.117, 1.595, 14.603], [5.156, 4.936, 11.501], [1.577, 1.875, 18.512], [4.684, 1.142, 12.013], [2.174, 1.417, 16.419], [10.246, 1.66, 13.259], [3.948, 3.83, 14.61], [0.192, 0.293, 16.771], [0.869, 5.637, 15.252], [3.808, 3.047, 16.848]]}, "structure_after_r2SCAN": {"cell_angstrom": [10.5, 10.5, 29.0], "elements": "O O O O O O O O Si O Si O O O Si O Si O O Si O Si O O Si Si Si O O O Si O O O Si O Si O O O Si O O O O O O O O Si Si Si Si O Si O O O O Si O O Si O Si O Si O O O Si Si Hf O O Hf Hf O O O O Hf O O O O O Hf O Hf O O O O Hf O O Hf O Hf O Hf O O O O O O Hf O O O O Hf Hf Hf O Hf O O Hf O O O Hf O Hf O O O Hf Hf O O Hf O Hf O O O Hf O Hf O Lu Ba O O Ba O O O Lu O Lu O O Lu Lu Lu O O O", "tags": "0010101011011011001010000001111001010101011010001010001011110011101010112121222212122121111211212112121222112222121121221121221221221121111212111111111111111111111", "positions_angstrom": [[5.346, 7.885, 5.393], [6.791, 5.822, 5.794], [6.159, 0.512, 9.966], [0.037, 2.566, 6.609], [8.645, 5.177, 12.096], [3.437, 4.273, 8.028], [9.459, 3.225, 14.52], [1.665, 0.792, 5.641], [2.663, 8.001, 13.234], [7.596, 9.518, 12.316], [1.586, 2.216, 6.403], [9.35, 2.661, 11.535], [2.268, 7.83, 11.641], [2.336, 8.826, 7.14], [7.244, 10.135, 9.193], [1.892, 3.3, 10.0], [7.77, 0.373, 6.242], [4.191, 5.452, 5.77], [0.725, 4.452, 11.989], [1.474, 7.513, 7.616], [10.179, 9.845, 12.046], [8.383, 5.905, 6.063], [7.542, 0.557, 7.838], [5.347, 9.317, 7.59], [9.937, 8.491, 5.853], [5.214, 8.133, 8.704], [2.143, 9.734, 5.779], [3.268, 3.742, 12.34], [3.659, 6.878, 13.77], [3.989, 8.286, 9.73], [8.867, 9.203, 11.368], [5.153, 6.782, 7.789], [8.458, 3.424, 7.929], [4.112, 2.103, 9.558], [2.932, 2.97, 8.843], [6.397, 6.566, 11.91], [5.375, 6.476, 6.192], [3.266, 9.523, 13.252], [8.534, 5.994, 7.689], [3.584, 5.777, 10.414], [9.028, 3.075, 6.431], [5.774, -0.467, 13.893], [9.796, 4.692, 9.78], [8.937, 9.77, 5.943], [6.67, 8.553, 9.336], [9.098, 7.178, 5.317], [3.725, 9.862, 5.338], [1.899, 6.135, 6.836], [8.679, 9.978, 9.928], [8.52, 4.809, 8.799], [7.821, 6.288, 11.212], [2.922, 4.879, 6.597], [5.168, 9.394, 5.961], [10.449, 7.977, 7.308], [4.392, 0.194, 13.344], [0.84, 8.941, 5.074], [7.368, 5.406, 9.843], [8.797, 7.583, 11.068], [3.549, 4.792, 19.065], [1.868, 3.333, 11.663], [6.382, 10.398, 5.528], [2.355, 1.893, 7.79], [2.887, 7.159, 10.285], [6.016, 2.906, 11.158], [7.379, -0.134, 13.702], [8.192, 1.866, 5.734], [5.249, 1.628, 10.655], [2.261, 3.598, 5.806], [1.666, 7.332, 9.202], [8.988, 4.465, 5.579], [0.243, 3.733, 15.35], [9.737, 4.177, 11.361], [3.386, 1.935, 23.393], [8.517, 1.184, 18.528], [2.097, 3.688, 23.763], [0.011, 9.147, 15.201], [0.721, 3.687, 22.293], [-0.401, 8.938, 21.997], [7.378, 5.431, 21.803], [7.373, 8.932, 21.802], [0.887, 0.231, 14.528], [3.383, 8.935, 23.394], [6.43, 7.15, 20.175], [4.852, 5.436, 21.995], [4.537, 7.186, 23.814], [6.302, 5.364, 17.873], [2.125, 8.936, 21.811], [1.946, 6.472, 15.94], [0.803, 7.119, 20.093], [4.99, 1.278, 16.409], [5.642, 3.224, 15.788], [7.343, 7.184, 23.755], [3.596, 5.306, 16.1], [1.376, 7.842, 14.216], [0.72, 7.188, 22.295], [6.285, 0.139, 20.143], [2.092, 0.186, 23.765], [8.293, -0.366, 17.027], [7.49, 5.594, 15.158], [3.389, 5.435, 23.391], [3.499, 0.137, 17.048], [5.972, 3.687, 22.288], [8.485, 9.723, 14.749], [9.783, 7.188, 23.818], [4.539, 3.686, 23.816], [2.095, 7.188, 23.766], [8.456, 3.569, 19.437], [0.696, 3.765, 20.052], [8.631, 8.935, 23.386], [2.128, 5.439, 21.81], [-0.399, 1.938, 21.997], [4.847, 8.938, 21.998], [6.058, 3.77, 20.22], [8.633, 1.937, 23.387], [7.343, 6.827, 16.711], [4.606, 4.155, 17.538], [4.535, 0.187, 23.818], [-0.335, 2.524, 18.703], [7.342, 0.188, 23.751], [9.782, 0.187, 23.815], [-0.18, 7.591, 18.294], [1.443, 1.842, 12.096], [7.344, 3.689, 23.764], [9.079, 8.032, 16.549], [5.964, 0.188, 22.286], [7.375, 1.945, 21.803], [7.348, 8.879, 19.723], [-0.396, 5.439, 22.002], [9.786, 3.685, 23.817], [0.043, 3.192, 16.907], [0.718, 0.187, 22.293], [8.633, 5.435, 23.389], [6.897, 8.852, 17.843], [8.711, 6.37, 18.568], [5.967, 7.187, 22.285], [9.237, 9.074, 19.151], [1.792, 5.355, 19.642], [6.877, 0.734, 16.267], [1.216, 5.935, 17.804], [2.127, 1.934, 21.811], [7.334, 5.302, 19.637], [4.849, 1.938, 21.998], [6.988, 2.051, 19.582], [5.428, 2.167, 18.289], [7.256, 3.545, 14.396], [1.824, -0.087, 10.626], [5.948, 7.679, 15.758], [1.15, 8.199, 16.74], [3.394, 0.563, 19.565], [1.536, 2.928, 14.814], [7.708, 1.427, 13.553], [5.482, 4.531, 13.547], [5.792, 6.614, 14.031], [4.08, 1.364, 14.419], [5.074, 4.72, 11.482], [1.166, 1.292, 18.66], [4.425, 0.79, 11.822], [1.68, 1.21, 16.43], [10.076, 1.482, 13.171], [3.685, 3.568, 14.546], [-0.26, -0.016, 16.722], [0.549, 5.322, 15.259], [3.374, 2.719, 16.729]]}, "run_times": ["melt and quench of 2 cells with the learned potential PET-MAD, 64 runs (163 atoms): 1,997 to 6,034 s each on 4 vCPUs (AMD EPYC, Intel Xeon).", "r²SCAN relaxation, 128 runs (163 atoms): 150 to 2,032 s each on 16 vCPUs (AMD EPYC, Intel Xeon).", "HSE06 single point, 4 runs (163 atoms): 460 to 1,134 s each on 16 vCPUs (AMD EPYC, Intel Xeon)."]}